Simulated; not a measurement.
{"formula": "Rh3Ir3Pt", "space_group": "R-3", "property": "Mössbauer parameters", "of": {"nucleus": "193Ir"}, "method": {"name": "r²SCAN", "program": "dft", "known_error": "These runs use's own PAW data, which differ from the ground state's."}, "notes": ["Spin–orbit coupling is left out, which can move the gradients at and beside Ir and Pt. In our tests it moved some heavy elements' by next to nothing, and Bi's in Bi₂Se₃ by over half.", "Where the asymmetry is near 1, the signs and Vzz's axis say little."], "structure": {"cell": {"a": 7.179, "c": 13.307}, "sites": [["Rh", "18f", 0.0439, 0.2368, 0.4174], ["Ir", "18f", 0.0487, 0.2371, 0.918], ["Pt", "6c", 0, 0, 0.2492]], "relaxed_in": "r²SCAN", "starting_structure": "a calculated one from the Alexandria database"}, "values": {"sites": {"Ir": {"isomer_shift_mm_per_s": 0.24, "quadrupole_splitting_mm_per_s": -0.25, "Vzz_1e21_V_per_m2": -1.45, "asymmetry": 0.93, "Vzz_axis": "towards a neighbouring Ir"}}}, "ground_state": {"method": "r²SCAN", "program": "dft", "energy_above_hull_meV_per_atom": 36, "magnetic_order": "none"}, "notes_on_the_results": {"notes": ["The parameters are for atoms at rest. Velocities are for the γ ray of 73 keV. The splitting has the sign of eQVzz, for the ground level's tabulated quadrupole moment Q of +751 mb (Stone, IAEA, INDC(NDS)-0833, 2021).", "By Löwdin's projections in the DFT code, Ir's d orbitals hold 7.84 electrons, and dxy + dx²−y² − (dxz + dyz)/2 − dz² is +0.01, with z along the axis of Vzz. These counts move charge from anions to cations, so they compare only between sites with like neighbours, and to about 0.03 electron. A positive imbalance makes Vzz more positive, but uneven p orbitals, which aren't counted, often outweigh it.", "The isomer shift is against Ir metal, from the density at the nucleus by a straight line that is fitted to the measured shifts of 7 sites. So few sites make the known error itself unsure, and five of them are complex ions, which we calculated in salts of our own choice."]}, "run_times": {"this_property": ["r²SCAN single point with electric field gradients (14 atoms, 1,125 k-points): 55 s on 16 vCPUs (Intel Xeon).", "r²SCAN single point with electric field gradients on a coarser k-mesh as a check (14 atoms, 484 k-points): 1.7 min on 4 vCPUs (Intel Xeon).", "r²SCAN single point (14 atoms, 484 k-points): 19 s on 16 vCPUs (Intel Xeon).", "Together these used 27 vCPU-minutes."]}}